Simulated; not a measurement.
{"formula": "Rb3NaTi2Cl9", "space_group": "Cm", "property": "band gap", "method": {"name": "HSE06, without phonons or spin–orbit coupling", "program": "dft", "known_error": "In our tests on 44 magnetic insulators of 3d metals, HSE06 missed the measured gap, mostly an edge of absorption, by 0.7 eV on average, and was usually too wide."}, "notes": ["The least direct gap is taken within one spin.", "HSE06 can hold up moments and open a false gap in a compound that is really a metal, as many with one d electron or a mixed valence are.", "Coordinates of k are in the reciprocal axes of the conventional cell.", "The remaining notes are on the crystal's structure and ground state.", "r²SCAN+U+rVV10 can choose the wrong magnetic order, or give one to a crystal that really has none.", "With a U, an order of the d orbitals can distort a crystal far more than it really does."], "caution": "The crystal's structure or ground state is in some doubt; see the notes after the results.", "values": {"band_gap_eV": 0.88, "gap_type": "indirect, but nearly direct", "valence_top_at": "zone-boundary point k = (0.5, 0.5, −0.5)", "conduction_bottom_at": "zone-boundary point k = (0, 0, 0.5)", "least_direct_gap_eV": 0.91, "least_direct_gap_at": "zone-boundary point k = (0.5, 0.5, −0.5)", "sizes_of_the_largest_moments_within_atomic_spheres_μB": {"Ti": 1.47}}, "structure": {"cell": {"a": 12.385, "b": 7.184, "c": 8.831, "beta": 90.21}, "sites": [["Rb", "2a", 0, 0, 0], ["Rb", "2a", 0.3278, 0, 0.6718], ["Rb", "2a", 0.66, 0, 0.3698], ["Na", "2a", 0.9979, 0, 0.513], ["Ti", "2a", 0.3311, 0, 0.1777], ["Ti", "2a", 0.665, 0, 0.8497], ["Cl", "2a", 0.1635, 0, 0.3189], ["Cl", "2a", 0.5059, 0, 0.0354], ["Cl", "2a", 0.8245, 0, 0.6857], ["Cl", "4b", 0.0787, 0.2569, 0.6934], ["Cl", "4b", 0.2581, 0.2412, 0.0075], ["Cl", "4b", 0.4024, 0.2406, 0.3368]], "relaxed_in": "r²SCAN+U+rVV10 (U = 1.4 eV on Ti)", "starting_structure": "a calculated one from the Alexandria database"}, "ground_state": {"method": "r²SCAN+U+rVV10", "program": "dft", "energy_above_hull_meV_per_atom": 10, "band_gap_eV": 0.34, "magnetic_order": "ferromagnetic", "kind_of_order_is_decided_in_this_method": false}, "notes_on_the_results": {"notes": ["Both edges belong to the majority spin.", "The remaining notes are on the crystal's structure and ground state.", "The crystal's relaxation began in space group P-3m1 with 15 atoms in the primitive cell, and didn't keep that symmetry.", "The magnetic order is undecided, since the lowest states are too close to rank with confidence."]}, "run_times": {"this_property": ["HSE06 single point with band energies, 2 runs (15 atoms, 18 k-points, bands at 5 k-points, spin-polarised): 2.1 to 2.8 min each on 16 vCPUs (Intel Xeon).", "PBEsol+U single point, 2 runs (15 atoms, 9 k-points, spin-polarised): 11 to 31 s each on 4 vCPUs (Intel Xeon).", "PBEsol+U search for the lowest filling of the orbitals (15 atoms, 9 k-points, spin-polarised, light settings): 2.2 min on 4 vCPUs (Intel Xeon).", "Together these used 89 vCPU-minutes."]}}